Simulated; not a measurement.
{"formula": "HoVO4", "space_group": "I4_1/a", "property": "refractive index and optical absorption", "method": {"name": "r²SCAN by independent particles, moved to HSE06's gap, without excitons, local fields, phonons or spin–orbit coupling", "program": "our DFT code", "known_error": "We have no test with 4f electrons held in the core, and in our tests on 54 other crystals with direct gaps over 1.2 eV, it missed the refractive index measured below the gap by 3% on average."}, "notes": ["The 4f electrons of Ho are held in the core, so every transition from or to them is missing, and the real crystal can absorb light below these onsets.", "The onsets share the error of HSE06's gap. In our tests on 35 oxides of early transition metals to which it gave over 4 eV, HSE06's gap was always wider than the measured one, mostly an edge of absorption, by 1.0 eV on average.", "The remaining notes are on the crystal's structure and ground state.", "A real form can lie above another if it is made at high pressure or temperature. DFT can also misrank two forms, as r²SCAN puts rutile above anatase, and hcp Co above bcc.", "Ho is calculated as trivalent, with its 4f electrons held in the core, so their moment and levels are left out. Its PAW file is pslibrary's, regenerated with an added f projector that was set by agreement with VASP.", "The gap in r²SCAN is usually too narrow, but the 4f levels that are left out, above all Pr's and Tb's, can really lie inside a wide gap, and make the real one narrower still."], "structure": {"origin_choice": 2, "cell": {"a": 5.004, "c": 11.116}, "sites": [["Ho", "4a", 0, 0.25, 0.125], ["V", "4b", 0, 0.25, 0.625], ["O", "16f", 0.1465, 0.0045, 0.2942]], "relaxed_in": "r²SCAN", "starting_structure": "a calculated one from the Materials Project"}, "values": {"refractive_index_at_long_wavelengths": 2.17, "electronic_permittivity": 4.72, "refractive_index_at_589_nm": 2.24, "refractive_index_at_589_nm_by_polarisation": {"across c": 2.28, "along c": 2.15}, "birefringence_at_long_wavelengths": 0.12, "birefringence_at_589_nm": 0.134, "abbe_number": 25, "onset_of_direct_absorption_at_1_per_μm_eV": 4.47, "onset_above_band_gap_eV": 0.15, "onset_of_direct_absorption_at_10_per_μm_eV": 4.76, "direct_absorption_at_589_nm_per_μm": 0, "efficiency_of_an_ideal_solar_cell_0.5_μm_thick_by_direct_absorption_percent": 0.0}, "ground_state": {"method": "r²SCAN", "program": "our DFT code", "energy_above_hull_meV_per_atom": 22, "magnetic_order_without_4f_moments": "none"}, "notes_on_the_results": {"notes": ["Every transition is moved up by 1.22 eV, which makes the least direct gap 4.32 eV, as in HSE06. That is also its band gap.", "The transition across r²SCAN's least direct gap, at Γ, is forbidden or nearly so: its Kane energy 2|p|²/m is under 0.01 eV. The first transition at that point whose mean Kane energy is 1 eV or more lies 0.59 eV higher.", "Some polarisation reaches 1 per μm at 4.43 eV, and at 4.61 eV all of them do, a spread of 0.18 eV. By axis, it is first reached at 4.43 eV across c and 4.61 eV along c.", "Up to 11 eV, the mean ε₂, smoothed by 0.1 eV, has peaks of 5.9 at 5.4 eV, 4.8 at 6.6 eV and 7.5 at 8.3 eV.", "The remaining notes are on the crystal's structure and ground state.", "The crystal lies 22 meV per atom above another structure of this formula, a measured one (COD 1526061) in space group I4_1/amd."]}, "run_times": {"this_property": ["Our DFT code, HSE06 single point with band energies (12 atoms, 4×4×4 k-mesh, bands at 2 k-points): 44 s on 16 vCPUs (AMD EPYC).", "Our DFT code, r²SCAN single point with independent-particle optics (12 atoms, 128 k-points, 101 bands, k·p interpolation between the k-points): 56 s on 4 vCPUs (AMD EPYC).", "Our DFT code, r²SCAN single point with independent-particle optics (12 atoms, 128 k-points, 1 k-point for the optics, 39 empty bands): 13 s on 4 vCPUs (AMD EPYC).", "Together these used 16 vCPU-minutes."]}}